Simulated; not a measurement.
{"material": "amorphous B₀.₉Ti₀.₁O₁.₅₅ on GaN", "family": "amorphous insulators on GaN and silicon carbide", "design": {"channel": "GaN", "host": "B", "guest": "Ti", "share": 0.1, "nitrogen": 0}, "what": "band alignment of amorphous B₀.₉Ti₀.₁O₁.₅₅ on GaN(0001)", "method": "The line-up is the mean of 10 stacks in r²SCAN, and the insulator's edges are the median of 6 vibrating cells in dielectric-dependent PBE0. All were quenched with the learned potential PET-MAD. The channel's edges are HSE06's, with spin–orbit coupling. The code is our DFT code, but for the channel's lattice and spin–orbit shift and the permittivity, which are VASP's. The interfaces are abrupt, with no interlayer. A stack has a gap if r²SCAN gives it over 0.3 eV at its one k-point. The others are averaged in, and the barriers are unsound if they are the majority. The optical permittivity is from r²SCAN in VASP.", "check_against_measurements": {"summary": "Barriers for holes were compared with 18 photoemission values from three groups, mostly of simple oxides on GaN. A change of insulator within one group's values was 0.63 eV off, against 1.03 eV for predicting no change, but among the metal oxides alone it was hardly better than predicting no change. Barriers for electrons failed the same check (1.6 eV off, no better than no change), and oxynitrides, the interface's own dipole and the other properties are unchecked.", "properties": {"barrier for holes": {"bar": "missed, with an error in a change of 0.63 eV, where 0.5 was allowed and predicting no change gives 1.03", "least_change_taken_as_resolved": "0.65 eV"}}, "failed": {"barrier for electrons": "an error in a change of 1.63 eV, against a bar of 0.50 and 1.60 for predicting no change"}}, "caveats": ["The hybrid's gaps of these glasses can miss those of real films by about 2 eV either way. Silica's is 9.9 eV against a measured 8.9 (Afanas'ev and Stesmans, 2000), and MgO's barriers on GaN are 2.3 eV for holes and 0.1 for electrons, against a measured 1.2 and 2.8 (Supardan and colleagues, 2019)."], "caution": "Some of these results are doubtful; see the notes after them.", "percent_of_stacks_with_a_gap": 100.0, "channel_gap_ev": 3.154, "values": {"electron_barrier_ev": 2.946, "hole_barrier_ev": 2.573, "insulator_gap_ev": 8.673, "density_g_cm3": 1.67, "optical_permittivity": 2.12}, "standard_errors_of_sampling": {"electron_barrier_ev": 0.17, "hole_barrier_ev": 0.16, "insulator_gap_ev": 0.121, "density_g_cm3": 0.044, "optical_permittivity": 0.032}, "definitions": "The barrier for holes is the channel's valence edge less the insulator's, and that for electrons is the insulator's conduction edge less the channel's. By our own rule, the glass's valence edge passes over one filled level for every 20 anions, which in oxides usually puts it 0.2 to 0.7 eV under the highest, and with nitrogen can put it further. Its conduction edge passes over up to as many empty levels that are spread over fewer than ten atoms.", "notes_on_the_results": {"known_limit": "Against 12 measured cases on GaN and SiC, ten of this method's conduction edges were within about 0.8 eV, as often high as low. MgO's was about 3 eV too low, and that of an oxide of Al and Ti 1.5 eV too high. So a change in the barrier for electrons between insulators was no better than predicting none. "}, "run_times": ["r²SCAN and HSE06 on the channel's crystal in our DFT code (4 atoms): 11 s on 16 vCPUs (Intel Xeon).", "melt, quench and vibrations of the glass with PET-MAD, 6 runs (130 atoms): 2,050 to 2,421 s each on 4 vCPUs (Intel Xeon).", "r²SCAN relaxation of the glass in our DFT code, 6 runs (130 atoms): 234 to 874 s each on 16 vCPUs (AMD EPYC).", "levels of the glass in our DFT code, once with HSE06 and twice with dielectric-dependent PBE0, 6 runs (130 atoms): 256 to 439 s each on 16 vCPUs (AMD EPYC).", "melt and quench of the insulator on the channel with PET-MAD, 10 runs (307 atoms): 1,335 to 2,073 s each on 16 vCPUs (AMD EPYC, Intel Xeon).", "r²SCAN relaxation of the stack in our DFT code, 10 runs (397 atoms): 421 to 1,012 s each on 16 vCPUs (AMD EPYC, Intel Xeon)."]}